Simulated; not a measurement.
{"formula": "AlTaO4", "space_group": "Cmmm", "property": "elastic stiffness", "method": {"name": "r²SCAN, from the stresses under strains of about 1% with the atoms relaxed, at 0 K", "program": "dft", "known_error": "In our tests of r²SCAN on semiconductors and insulators without moments, the bulk modulus was typically 6% from the measured one (167 crystals), and the shear modulus 4%, mostly too high (57)."}, "notes": ["The constants are the independent ones, in Voigt's notation, with x along a and y in the plane of a and b.", "The first three moduli are a polycrystal's, as Hill's means of Reuss's and Voigt's bounds, and they give the sound speeds and the Debye temperature. The hydrostatic bulk modulus is a single crystal's, in the limit of zero pressure. The minimum conductivity is Cahill's estimate of what vibrations alone would carry in the same solid fully disordered, at high temperature, and isn't the crystal's.", "An elastically stable crystal can still have unstable vibrations.", "The values leave out spin–orbit coupling.", "The remaining notes are on the crystal's structure and ground state.", "The gap in r²SCAN is typically 20 to 30% too narrow, by our tests."], "values": {"bulk_modulus_GPa": 238, "shear_modulus_GPa": 134, "young_modulus_GPa": 338, "poisson_ratio": 0.26, "elastically_stable": true, "elastic_constants_GPa": {"C11": 647, "C12": 36.4, "C13": 90.5, "C22": 360, "C23": 195, "C33": 552, "C44": 155, "C55": 116, "C66": 64.2}, "density_g_per_cm3": 7.29, "hydrostatic_bulk_modulus_GPa": 231, "bulk_modulus_bounds_GPa": [231, 245], "shear_modulus_bounds_GPa": [118, 149], "universal_anisotropy_index": 1.4, "bulk_over_shear_modulus": 1.78, "young_moduli_along_x_y_z_GPa": [632, 291, 439], "linear_compressibilities_along_x_y_z_per_TPa": [1.31, 2.2, 0.82], "longitudinal_sound_speed_km_per_s": 7.55, "transverse_sound_speed_km_per_s": 4.28, "mean_sound_speed_km_per_s": 4.76, "debye_temperature_K": 651, "minimum_lattice_thermal_conductivity_W_per_m_K": 1.9}, "measured": ["Measured on AlTaO4 (alumotantite, Pbcn): density 7.47 g/cm³."], "structure": {"cell": {"a": 6.38, "b": 6.497, "c": 2.987}, "sites": [["Al", "2a", 0, 0, 0], ["Ta", "2c", 0.5, 0, 0.5], ["O", "4h", 0.1917, 0, 0.5], ["O", "4i", 0, 0.2987, 0]], "relaxed_in": "r²SCAN", "starting_structure": "a calculated one from the Alexandria database"}, "ground_state": {"method": "r²SCAN", "program": "dft", "energy_above_hull_meV_per_atom": 57, "magnetic_order": "none"}, "notes_on_the_results": {"notes": ["The remaining notes are on the crystal's structure and ground state.", "The crystal lies 57 meV per atom above another structure of this formula, a measured one (COD 9004254) in space group Pbcn."]}, "run_times": {"this_property": ["r²SCAN relaxation in a fixed cell for the elastic constants, 7 runs (6 atoms, 300 k-points): from 8 s (1 step) to 16 s (4 steps) on 4 vCPUs (Intel Xeon), summing to 99 s."]}}